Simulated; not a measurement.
{"material": "amorphous As₁₁Se₈₉", "family": "infrared chalcogenide glasses", "design": {"base": "Se", "second": "As", "second_percent": 11, "third": null, "third_percent": 0, "fourth": null, "fourth_percent": 0}, "nominal_atomic_percent": {"As": 11.0, "Se": 89.0}, "method": "A learned potential (a NEP) cooled 6 melts of about 100 atoms (starting temperature 1200 K) at 0.7 K/ps, under 0.3 GPa, and another, PET-MAD, annealed them. r²SCAN+rVV10 then relaxed each glass's atoms and volume at 0 K. The melts were cooled under a load, which was chosen to bring six trial glasses near their measured densities. So fast a quench leaves more disorder than a real glass has, and the composition may really crystallise or unmix. VASP then calculated the cells in r²SCAN+rVV10 at one k-point, without spin. A cell counts as relaxed if no force is over 0.15 eV/Å. A learned potential proposes how the ions follow a strain or a field, and directions in which it slides are pinned. That can leave one cell's modulus a fifth too high. The moduli are Voigt's averages, an upper bound. Neighbours are counted within 0.4 Å of the sum of their covalent radii but not across four-membered rings, and their means are over the atoms. The mean bond length averages each kind of bond's median. The formation energy is from the elements' crystals and molecules, whose runs had their own cutoff and k-meshes, with no correction. The electrons' responses are plain r²SCAN's. The spectrum is of independent electrons on a finer mesh, with the empty bands raised by HSE06's shift. Tauc's line is fitted where α is 100,000 to 400,000 per cm. The index is at 1550 nm, from that spectrum alone. The index leaves out the defects' absorption, below the Tauc gap or under 0.25 eV in r²SCAN. A nearly gapless cell's index can be a fifth from the others'.", "check_against_measurements": {"summary": "Against measurements on chalcogenide films and glasses, this method's mean error, and its root-mean-square error in a change, were: density 3% low and 4% (32 cases, and 1 with no value); Young's modulus 14% low and 20% (32 cases); index 7% high and 11% (18 cases); dielectric constant κ 4% high and 24% (8 cases, and 2 with no value); Tauc gap 22% low and 29% (27 cases). Over amorphous materials of all sorts, they were 1% high and 2% for 50 bond lengths, and 1% high and 13% for 53 coordination numbers. Between like materials the Tauc gap did no better than predicting no change. There were too few cases to judge dielectric constant κ. No formation energy or thermal conductivity was compared.", "properties": {"density": {"bar": "met", "least_change_taken_as_resolved": "10%"}, "Young's modulus": {"bar": "missed, with an error in a change of 20%, against a bar of 13% and 44% for predicting no change", "least_change_taken_as_resolved": "22%"}, "refractive index": {"bar": "missed, with an error in a change of 11%, against a bar of 3.5% and 22% for predicting no change", "least_change_taken_as_resolved": "13%"}, "mean bond length": {"bar": "missed, with an error in a change of 2.7% among films, against a bar of 2% and 22% for predicting no change", "least_change_taken_as_resolved": "4%"}, "mean coordination number": {"bar": "missed, with an error in a change of 13% (15% among films), against a bar of 10% and 69% for predicting no change", "least_change_taken_as_resolved": "17%"}}, "failed": {"Tauc gap, between like materials": "an error in a change of 29%, against a bar of 9% and 24% for predicting no change"}}, "remarks": ["Tauc's line is fitted to the cells' mean r²SCAN spectrum of independent electrons, raised by that much, where α is 100,000 to 400,000 cm⁻¹."], "density_g_per_cm3": {"mean": 4.228, "standard_error": 0.021, "cells": 6}, "youngs_modulus_gpa": {"mean": 12.655, "standard_error": 0.414, "cells": 3}, "refractive_index": {"mean": 2.704, "standard_error": 0.01, "cells": 4}, "tauc_gap_ev": {"mean": 1.428, "standard_error": 0.016, "cells": 4}, "mean_coordination": {"mean": 2.106, "standard_error": 0.005, "cells": 6}, "mean_bond_length_angstrom": {"mean": 2.377, "standard_error": 0.001, "cells": 6}, "formation_energy_ev_per_atom": {"mean": 0.06, "standard_error": 0.004, "cells": 6}, "reuss_lower_bound_on_youngs_modulus_gpa": 11.448, "neighbours": {"As": {"Se": {"number": 3.015, "median_distance_angstrom": 2.425}}, "Se": {"As": {"number": 0.371, "median_distance_angstrom": 2.425}, "Se": {"number": 1.623, "median_distance_angstrom": 2.355}}}, "spectrum": {"note": "Near and below the gap it includes the defect states that so fast a quench leaves.", "photon_energy_ev": [0.4, 0.9, 1.4, 1.9, 2.4, 2.9, 3.4, 3.9, 4.4], "epsilon_2": [0.0, 2.055, 0.717, 1.383, 4.33, 6.458, 7.696, 8.346, 8.025]}, "notes_on_the_results": {"remarks": ["Cell 1 gave no response to a field. Its gap in r²SCAN is under 0.25 eV, which is too narrow for a finite field.", "Cell 2 gave no elastic constants. The learned potential, which proposes the ions' moves, kept sliding into other minima.", "Cell 2 gave no response to a field. Its ε∞ was very uneven or far too large, as a level in the gap can make it, and is left out.", "Cell 4 gave no response to a field. Its gap in r²SCAN is under 0.25 eV, which is too narrow for a finite field.", "Cell 4 gave no elastic constants. The learned potential, which proposes the ions' moves, kept sliding into other minima.", "Cell 5 gave no elastic constants. They came out unstable, which this method's noise can cause.", "HSE06's highest filled and lowest empty levels at Γ, which may be a defect's, lie 0.39, 0.43, 1.74, 0.39 eV apart in the cells. It puts the six levels on each side of the gap 0.52 eV further apart, on average, than r²SCAN does.", "The cells' own indices are 2.719, 2.674, 2.714, 2.708, and those cells' mean density is 4.239 g/cm³."]}, "run_times": ["melt and quench on a learned NEP in LAMMPS, and an anneal on PET-MAD-S 1.6, 6 runs (97 to 104 atoms): 921 to 1,089 s each on 4 vCPUs (AMD EPYC).", "r²SCAN+rVV10 relaxation in VASP, 6 runs (97 to 104 atoms): 697 to 2,549 s each on 16 vCPUs (AMD EPYC).", "r²SCAN response to a field in VASP, with no result, 2 runs: 76 to 107 s each on 16 vCPUs (AMD EPYC, Intel Xeon).", "r²SCAN+rVV10 elastic constants in VASP, 3 runs (97 to 104 atoms): 1,055 to 1,235 s each on 16 vCPUs (AMD EPYC, Intel Xeon).", "HSE06 levels in VASP, 4 runs (97 to 104 atoms): 191 to 1,190 s each on 16 vCPUs (AMD EPYC, Intel Xeon).", "r²SCAN optical spectrum in VASP, 4 runs (97 to 104 atoms): 484 to 538 s each on 16 vCPUs (AMD EPYC, Intel Xeon).", "r²SCAN response to a field in VASP, 2 runs (98 to 103 atoms): 2,765 to 3,218 s each on 16 vCPUs (AMD EPYC, Intel Xeon).", "r²SCAN+rVV10 force constants in VASP, with no result: 251 s on 16 vCPUs (AMD EPYC).", "r²SCAN+rVV10 elastic constants in VASP, with no result, 3 runs: 222 to 980 s each on 16 vCPUs (AMD EPYC, Intel Xeon).", "r²SCAN+rVV10 force constants in VASP (103 atoms): 735 s on 16 vCPUs (AMD EPYC)."]}